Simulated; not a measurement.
{"formula": "Tb2Ru2O7", "space_group": "Fd-3m", "property": "band gap and magnetic moments under pressure", "method": {"name": "r²SCAN, from cells of slightly less and more volume with the shape and atoms relaxed, at 0 K", "program": "our DFT code", "known_error": "In our tests of r²SCAN on nine mostly stiff crystals without moments, the gap's dE/d ln V was on average 1.0 eV from the measured one and its dE/dP 7 meV per GPa, though a soft crystal's error per GPa can be many times that, and those tests say nothing of a magnet's slopes; none of those tests used our PAW files with 4f in the core."}, "notes": ["With 4f held in the core, the band edges are those of the other electrons, and the real crystal may have a 4f level between them.", "The remaining notes are on the crystal's structure and ground state.", "Tb is calculated as trivalent, with its 4f electrons held in the core, so their moment and levels are left out. Its PAW file is pslibrary's, regenerated with an added f projector that was set by agreement with VASP.", "Tb's filled 4f level can really lie above the anions' bands, and narrow the gap greatly.", "r²SCAN can choose the wrong magnetic order, or give one to a crystal that really has none."], "caution": "Some of these results are doubtful; see the notes after them.", "structure": {"origin_choice": 2, "cell": {"a": 10.173}, "sites": [["Tb", "16c", 0, 0, 0], ["Ru", "16d", 0.5, 0.5, 0.5], ["O", "8a", 0.125, 0.125, 0.125], ["O", "48f", 0.4143, 0.125, 0.125]], "relaxed_in": "r²SCAN", "starting_structure": "a calculated one from the Materials Project"}, "values": {"gap_slope_with_pressure_meV_per_GPa": -3.5, "gap_slope_with_log_volume_eV": 0.74, "least_direct_gap_slope_with_log_volume_eV": 0.74, "log_moment_slope_with_log_volume": 0.41, "hydrostatic_bulk_modulus_GPa": 212}, "ground_state": {"method": "r²SCAN", "program": "our DFT code", "energy_above_hull_meV_per_atom": 0, "band_gap_eV": 0.13, "magnetic_order_without_4f_moments": "antiferromagnetic", "kind_of_order_is_decided_in_this_method": false}, "notes_on_the_results": {"notes": ["With 1% less and more volume (steps of 0.01 in ln V), and the shape and atoms relaxed, in the same magnetic order, the pressure changes by +2.16 and −2.07 GPa, which is a bulk modulus of 212 GPa.", "The r²SCAN gap changes by −8 meV when squeezed and by +7 meV when stretched, so dE/d ln V is 0.74 eV and dE/dP is −3.5 meV per GPa.", "The least direct gap changes by −8 meV when squeezed and by +7 meV when stretched, so its dE/d ln V is 0.74 eV and its dE/dP is −3.5 meV per GPa.", "The integral of the spin density's size, which is 0.32 μB per atom, changes by −0.41% when squeezed and by +0.40% when stretched, so d ln m/d ln V is 0.41.", "A slope of under 1 eV in the volume is within the method's error, so even its sign is unsure.", "The remaining notes are on the crystal's structure and ground state.", "The magnetic order is undecided, since the states that were compared may fill their orbitals differently.", "In its magnetic order, a distortion shifts atoms by up to 0.02 Å, which is averaged out in the structure that is given.", "Without a U, the gap in r²SCAN of a compound with moments on an open d shell can be several times too narrow.", "The ground state leaves out spin–orbit coupling, which is strong on Ru, and can change or remove the moments, and with them the order and any gap."]}, "run_times": {"this_property": ["Our DFT code, r²SCAN relaxation in a fixed cell, 5 runs (44 atoms, 72 k-points, spin-polarised): from 34 s (1 step) to 82 s (5 steps) on 16 vCPUs (AMD EPYC), summing to 4.7 min.", "Our DFT code, r²SCAN single point with band energies, 3 runs (44 atoms, 72 k-points, bands at 48 k-points, spin-polarised): 73 to 87 s each on 16 vCPUs (AMD EPYC), summing to 3.9 min.", "Together these used 2.3 vCPU-hours."]}}